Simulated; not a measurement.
{"formula": "Mg2SnO4", "space_group": "Imma", "property": "point defect", "of": {"defect": "Al on Sn's site"}, "method": {"name": "HSE06 supercell at one k-point, with the atoms held where r²SCAN left them after a search in PBEsol, and corrected for its size", "program": "VASP 6.6.1, with our DFT code for the band gap and the permittivities, and pydefect 0.10.1 for the correction", "known_error": "Only two deep acceptors' levels were checked, which were 0.06 and 0.13 eV deeper than measured; it binds localised holes less deeply than our study in r²SCAN, by up to 2 eV in the widest gaps."}, "notes": ["Charges from +1 to −1 were calculated, in a supercell of 84 atoms whose images lie 10.5 Å apart. There, at one mean-value k-point, away from Γ, VASP relaxed ten defect structures with PBEsol, and then, with r²SCAN, the best at each charge that the defect held. A relaxation stops, often at its first step in the second functional, once it is predicted to gain under 4 meV more in the first or 8 meV in the second, and that gain is counted. One that runs out of steps may have up to 50 meV left. The size correction (after Kumagai and Oba) uses a static permittivity of 7.5 to 8.8 by axis.", "VASP then ran HSE06 on three of the defect's structures and on the perfect cell, with the atoms held. Those are the states that were stable in r²SCAN or might become so, and the hybrid hasn't tested any other charge. The valence-band top is the perfect cell's highest level, moved by r²SCAN's step from its k-point to the true top, and the gap of 4.5 eV is HSE06's by our DFT code. These values leave out spin–orbit coupling, which hardly changes the ground state's gap.", "Each charge's spin was chosen at a k-point that splits degenerate levels, and in PBEsol unless another came close there, so a higher one may be the true one. Only the nearest neighbours are listed, so longer bonds may be left out.", "The remaining notes are on the crystal's structure and ground state.", "The gap in r²SCAN is typically 20 to 30% too narrow, by our tests."], "caution": "Some of these results are doubtful; see the notes after them.", "structure": {"cell": {"a": 6.046, "b": 6.216, "c": 8.596}, "sites": [["Mg", "4c", 0.25, 0.25, 0.25], ["Mg", "4e", 0, 0.25, 0.6371], ["Sn", "4a", 0, 0, 0], ["O", "8h", 0, 0.0181, 0.2357], ["O", "8i", 0.2334, 0.25, 0.0037]], "relaxed_in": "r²SCAN", "starting_structure": "a calculated one from the Materials Project"}, "values": {"host_band_gap_eV": 4.48, "stable_charges": null, "transition_levels": [{"charges": "+1/0", "above_valence_band_eV": null, "below_conduction_band_eV": null}, {"charges": "0/-1", "above_valence_band_eV": 1.28, "below_conduction_band_eV": 3.2}]}, "ground_state": {"method": "r²SCAN", "program": "our DFT code", "energy_above_hull_meV_per_atom": 10, "magnetic_order": "none"}, "notes_on_the_results": {"notes": ["The study in r²SCAN has these doubts. At a charge of +1, but for the move of the valence-band top to HSE06's, holes are bound hardly more deeply than in the perfect crystal, if at all, and may lie on the host. So that charge isn't counted. By this method a hole also traps itself in the perfect crystal, by 0.81 eV, so no more than the rest of its depth binds it to the defect. Whether a charge more positive than 0 is stable isn't known, since that turns on an energy that this method can't give. The hybrid ran only on its structures, so a level beside a charge of +1 isn't settled here either.", "As the Fermi level rises through the gap, the defect's charge seems to go from +1 to 0, then −1. (+1/0) isn't settled, and came out 0.45 eV above the valence-band top and 4.03 eV below the conduction-band bottom. (0/−1) lies 1.28 eV above the valence-band top and 3.20 eV below the conduction-band bottom.", "Counting from the valence-band top, the study from r²SCAN's energies, in the same gap, has (+1/0) unsettled at 0.07 eV; (0/−1) at 2.01 eV. That study's energy at a charge of 0 isn't plain r²SCAN's, whose self-interaction tends to spread a carrier. The trapped hole's energy is taken from its orbital, as calculated in the same structure without that carrier. Not all of that study's levels are settled.", "At a charge of −1, it has 6 O at 1.90 to 2.00 Å, where Sn had 6 O at 2.03 to 2.10 Å. At a charge of 0, with one unpaired electron and 78% of the atoms' spin on one O, it has 6 O at 1.84 to 2.01 Å, where Sn had 6 O at 2.03 to 2.10 Å. At a charge of +1, with two unpaired electrons and 73% of the atoms' spin on two O, it has 6 O at 1.94 Å, where Sn had 6 O at 2.03 to 2.10 Å.", "With self-interaction taken out, the study in r²SCAN traps a hole 2.01 eV from the valence-band top, at a charge of 0. Methods can differ by half an eV or more on such a carrier, even on one structure.", "HSE06 often makes so wide a gap too narrow, by a few tenths of an eV or, in the widest, by over 2 eV, so levels may lie further from one edge or both than is given, and one just inside the true gap may be missed.", "The remaining notes are on the crystal's structure and ground state.", "The crystal lies 10 meV per atom above another structure of this formula, one from Alexandria in space group P4_122."]}, "run_times": {"this_property": ["Our DFT code, r²SCAN single point (14 atoms, 4×4×4 k-mesh): 9 s on 4 vCPUs (AMD EPYC).", "Our DFT code, HSE06 single point with band energies (14 atoms, 3×3×3 k-mesh, bands at 1 k-point): 14 s on 16 vCPUs (AMD EPYC).", "Our DFT code, r²SCAN single point with band energies (14 atoms, 5×5×5 k-mesh, bands at 4 k-points): 11 s on 4 vCPUs (AMD EPYC).", "Our DFT code, r²SCAN DFPT Γ-point phonons, permittivity and Born charges with their ground state (14 atoms, 4×4×4 k-mesh, further k-points of its own for the field's response): 23 s on 16 vCPUs (AMD EPYC).", "pydefect, finite-size charge corrections, 18 runs: 1 to 5 s each on 4 vCPUs (AMD EPYC), summing to 61 s.", "Its runs, timed or not, include those on the perfect crystal, and the semilocal search for the defect's structures."]}}